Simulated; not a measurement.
{"material": "amorphous SiO₂/largely crystalline HfO₂ with an oxide layer of 75% Dy and 25% Ba", "family": "dipole layers between amorphous silica and largely crystalline hafnia", "design": {"dopant": "Dy", "codopant": "Ba", "share": 25}, "added_cations_1e14_per_cm2": {"Ba": 1.81, "Dy": 5.44}, "method": "Learned potentials made this structure. NEP89 quenched the two films, and PET-MAD relaxed them, and then, with every mass set to 25 u, melted the middle of the stack at 5000 K, held it at 3200 K for 4.5 ps, cooled it to 1400 K in 9 ps and then to 100 K, and relaxed it. r²SCAN in our DFT code at 500 eV (PAW, Γ point, dipole correction) then relaxed it for up to 12 steps, towards 0.12 eV/Å. Atoms tagged 0 stayed where the potentials put them, and those tagged 2 moved as one body. The undoped stacks' and crystalline oxides' values were calculated beforehand in our DFT code, with the same PAW files. A threshold shift is the vacuum step of a blank, which is the same stack with a layer of HfO₂, less this stack's. The learned potential is poor for open 4f shells, so it melted Y in place of Dy, and only the DFT relaxation tells the two apart. There Dy is trivalent, with its 4f electrons held in the core, so their levels are left out of the gap.", "check_against_measurements": "This method missed its check: for six elements, differences between mean shifts were 0.32 V off, where 0.25 was allowed and predicting no change gives 0.44. That supports a large change's direction, and not its size. The other quantities are unchecked. No measured shift was compared for Ba. Measured with Dy alone, in other stacks: about −0.25 V from a 1 nm cap, of which an unknown share reached the interface (Van Elshocht et al., Journal of Vacuum Science and Technology B 27, 209, 2009).", "limits": "There is no silicon channel, gate metal or fixed charge, and the layer was put at the interface by hand. The potentials have no explicit long-range electrostatics. PET-MAD's energies favour large dipoles more than r²SCAN's do, so it probably exaggerates differences between layers. The slab's free faces can set its gap. The melt's height is fixed by an assumed volume for each oxide, which the added thickness mostly repeats.", "note": "This is one small glass. Its step scatters from glass to glass by 0.6 to 1.2 V, depending on the layer, so only the mean of many is a prediction. A state's shares are as our DFT code divides it among the atoms, and another division would give other shares.", "caution": "Some of these results are doubtful; see the notes after them.", "zero_of_the_shifts": "The blank only adds HfO₂ to HfO₂, which should shift nothing, yet its vacuum step lies 0.26 ± 0.05 V from that of the stack with no layer, for an unknown cause. So the zero of these shifts is unsure by about that much, and those from the blank were mostly more negative than the measured ones.", "threshold_shift_of_all_cells_V": {"mean": -0.667, "standard_error": 0.075, "cells": 128, "mean_from_the_stack_with_no_layer": -0.402}, "r2SCAN": {"vacuum_step_hafnia_less_silica_eV": -2.102, "slab_gap_eV": 3.399, "highest_filled_state_shares": {"O": 0.94, "Si": 0.04, "Hf": 0.0, "Ba": 0.01, "Dy": 0.0}, "lowest_empty_state_shares": {"O": 0.39, "Si": 0.0, "Hf": 0.6, "Ba": 0.0, "Dy": 0.0}, "threshold_shift_V": 1.136, "largest_force_left_eV_per_angstrom": 0.33, "dopants": {"Ba": {"effective_coordination_number": 6.55, "oxygen_bond_angstrom": 2.789, "share_of_its_oxygens_on_Si": 1.0, "share_of_its_oxygens_on_Hf": 0.0}, "Dy": {"effective_coordination_number": 5.18, "oxygen_bond_angstrom": 2.27, "share_of_its_oxygens_on_Si": 0.52, "share_of_its_oxygens_on_Hf": 0.52}}, "Si_O_Si_bridges": 40, "oxygens_on_one_Si": 16, "O_O_bonds": 0}, "HSE06_on_that_structure": {"vacuum_step_hafnia_less_silica_eV": -2.248, "slab_gap_eV": 4.445}, "structure_from_the_learned_potentials": {"cell_angstrom": [10.5, 10.5, 29.0], "elements": "O Si Si Si O O O Si O O O O O O O Si O O Si Si O O Si O O Si O O Si O Si O Si O Si O O O Si O O O O O Si Si O O O Si O O O O Si O O Si O O O O O Si O Si O Si Si Si O O O O Hf O O O Hf Hf O Hf O Hf Hf O O Hf O O O O Hf O O O O Hf Hf O O O Hf O O Hf O O O O Hf O Hf Hf O O Hf Hf Hf O O O O O O O O O Hf O O Hf Hf Hf Hf O O O O Hf O O O O O Ba Dy O O Dy Dy O O O Dy O O O Dy Ba O Dy O", "tags": "0001010110010101001110110111000101111000000100001001010101111010110001011212121111122222121211121222222211212221121212112122121111212212112221111111111111111111111", "positions_angstrom": [[7.743, 0.365, 5.442], [9.655, 6.299, 8.061], [7.18, 1.645, 6.317], [8.493, 6.969, 10.966], [1.966, 5.513, 5.644], [2.752, 4.084, 9.552], [10.245, 7.582, 7.276], [2.622, 8.99, 10.139], [2.067, 10.481, 10.719], [6.762, 8.245, 5.248], [7.498, 1.3, 7.895], [10.008, 0.985, 10.581], [8.402, 5.485, 7.41], [8.091, 0.706, 12.307], [0.429, 5.288, 7.983], [9.514, 1.407, 12.085], [3.124, 0.401, 6.669], [3.268, 7.054, 7.407], [1.143, 0.979, 14.351], [2.047, 3.916, 10.995], [6.911, 7.46, 10.845], [9.973, 4.476, 5.691], [5.492, 8.235, 11.268], [4.784, 0.848, 15.405], [5.882, 6.712, 7.235], [9.823, 4.596, 12.205], [9.414, 7.8, 11.94], [7.275, 10.189, 9.993], [1.796, 0.036, 7.539], [5.55, 1.588, 6.118], [4.544, 6.226, 7.993], [1.879, 7.902, 11.007], [3.195, 3.532, 8.085], [9.134, 6.8, 9.487], [4.444, 6.755, 13.832], [5.172, 5.316, 14.149], [9.41, 3.025, 12.268], [1.057, 1.199, 8.433], [6.973, 10.341, 8.444], [4.412, 6.795, 5.108], [4.245, 4.676, 7.611], [9.366, 8.758, 5.256], [4.045, 2.17, 8.194], [4.841, 7.173, 12.307], [7.913, 9.271, 5.837], [8.308, 4.665, 6.013], [7.144, 5.593, 5.209], [2.264, 9.379, 8.584], [3.16, 4.03, 12.158], [2.872, 6.86, 5.829], [5.365, 10.351, 8.086], [4.774, 6.314, 9.562], [7.734, 9.245, 7.486], [4.265, 8.914, 10.379], [6.051, 6.814, 5.623], [1.605, 2.351, 10.928], [7.751, 3.126, 5.987], [6.784, 0.387, 11.4], [10.478, 7.809, 14.905], [4.72, 3.463, 15.921], [10.301, 5.308, 13.582], [1.903, 3.441, 7.073], [8.503, 5.366, 11.544], [0.908, 4.65, 6.55], [0.678, 4.782, 11.25], [4.509, 1.971, 16.517], [0.64, 10.018, 6.567], [0.274, 8.526, 6.076], [4.538, 0.976, 7.236], [1.039, 1.096, 10.081], [1.712, 7.989, 5.438], [5.951, 9.621, 12.089], [3.789, 4.011, 18.835], [2.036, 5.667, 22.07], [9.857, 2.026, 19.838], [10.009, 2.171, 21.864], [4.945, 7.831, 14.9], [2.037, 9.167, 22.073], [4.783, 2.296, 19.732], [4.845, 5.567, 19.609], [2.511, 9.26, 17.092], [7.269, 0.393, 18.287], [2.112, 10.166, 14.203], [3.503, 9.166, 23.471], [6.167, 0.423, 22.369], [7.282, 2.174, 22.071], [4.755, 5.672, 21.887], [6.167, 7.421, 22.369], [8.731, 7.121, 19.55], [4.798, 0.42, 23.843], [0.524, 2.061, 18.12], [7.613, 3.923, 23.887], [9.68, 9.083, 19.752], [6.035, 5.72, 18.014], [0.459, 3.819, 20.187], [7.28, 9.172, 22.074], [1.79, 5.676, 18.88], [3.503, 2.165, 23.471], [8.76, 2.171, 23.451], [10.052, 7.421, 23.818], [7.611, 0.424, 23.886], [10.008, 5.67, 21.864], [3.502, 5.666, 23.469], [4.754, 9.171, 21.888], [0.427, 9.578, 18.273], [9.335, 2.388, 16.715], [2.355, 7.415, 23.887], [5.943, 9.144, 18.093], [2.355, 3.916, 23.887], [4.798, 7.417, 23.844], [0.923, 0.416, 22.352], [2.884, 9.498, 19.545], [10.331, 5.736, 19.428], [0.923, 3.916, 22.349], [8.333, 2.33, 18.498], [2.354, 0.416, 23.892], [1.927, 7.809, 18.482], [8.76, 5.67, 23.451], [1.833, 3.81, 18.055], [5.93, 3.915, 20.287], [10.053, 3.918, 23.82], [2.036, 2.3, 14.146], [10.05, 0.421, 23.819], [4.798, 3.92, 23.845], [6.037, 7.384, 20.204], [4.756, 2.173, 21.888], [5.776, 0.428, 20.113], [2.967, 1.679, 19.676], [1.994, 0.47, 18.445], [3.837, 7.249, 18.972], [2.037, 2.165, 22.073], [7.245, 7.409, 18.194], [0.922, 7.417, 22.349], [8.758, 9.17, 23.451], [4.777, 9.001, 19.76], [7.282, 5.671, 22.072], [8.423, 9.125, 18.007], [1.665, 4.488, 16.228], [7.613, 7.421, 23.886], [6.167, 3.922, 22.37], [10.008, 9.171, 21.864], [10.05, 4.486, 17.855], [0.622, 0.472, 20.245], [8.547, 0.292, 19.917], [0.049, 0.804, 13.147], [5.649, 4.642, 11.075], [2.997, 4.244, 14.483], [5.541, 1.716, 17.826], [0.201, 7.131, 17.573], [0.802, 7.396, 12.889], [9.947, 9.289, 16.301], [8.419, 3.825, 15.721], [7.938, 6.658, 16.475], [0.225, 0.963, 15.718], [3.764, 9.485, 15.447], [0.741, 7.617, 20.202], [2.964, 1.839, 17.094], [5.89, 1.696, 11.261], [10.045, 5.796, 15.884], [3.734, 1.132, 12.394], [2.827, 6.482, 13.924], [6.505, 4.929, 15.959], [8.241, 0.716, 16.535]]}, "structure_after_r2SCAN": {"cell_angstrom": [10.5, 10.5, 29.0], "elements": "O Si Si Si O O O Si O O O O O O O Si O O Si Si O O Si O O Si O O Si O Si O Si O Si O O O Si O O O O O Si Si O O O Si O O O O Si O O Si O O O O O Si O Si O Si Si Si O O O O Hf O O O Hf Hf O Hf O Hf Hf O O Hf O O O O Hf O O O O Hf Hf O O O Hf O O Hf O O O O Hf O Hf Hf O O Hf Hf Hf O O O O O O O O O Hf O O Hf Hf Hf Hf O O O O Hf O O O O O Ba Dy O O Dy Dy O O O Dy O O O Dy Ba O Dy O", "tags": "0001010110010101001110110111000101111000000100001001010101111010110001011212121111122222121211121222222211212221121212112122121111212212112221111111111111111111111", "positions_angstrom": [[7.743, 0.365, 5.442], [9.655, 6.299, 8.061], [7.18, 1.645, 6.317], [8.43, 7.021, 10.949], [1.966, 5.513, 5.644], [2.747, 4.077, 9.544], [10.245, 7.582, 7.276], [2.567, 8.994, 10.137], [1.934, 10.445, 10.737], [6.762, 8.245, 5.248], [7.498, 1.3, 7.895], [9.904, 1.011, 10.519], [8.402, 5.485, 7.41], [7.908, 0.847, 12.26], [0.429, 5.288, 7.983], [9.368, 1.436, 12.004], [3.124, 0.401, 6.669], [3.268, 7.054, 7.407], [0.896, 0.814, 14.27], [1.903, 3.914, 10.9], [6.829, 7.477, 10.909], [9.973, 4.476, 5.691], [5.412, 8.281, 11.291], [4.61, 0.766, 15.078], [5.882, 6.712, 7.235], [9.792, 4.62, 12.098], [9.37, 7.922, 11.835], [7.229, 10.207, 10.0], [1.796, 0.036, 7.539], [5.55, 1.588, 6.118], [4.544, 6.226, 7.993], [1.831, 7.886, 10.984], [3.195, 3.532, 8.085], [9.064, 6.791, 9.47], [4.166, 6.803, 13.82], [4.808, 5.316, 13.996], [9.359, 3.051, 12.227], [1.057, 1.199, 8.433], [6.973, 10.341, 8.444], [4.412, 6.795, 5.108], [4.245, 4.676, 7.611], [9.366, 8.758, 5.256], [4.045, 2.17, 8.194], [4.688, 7.299, 12.361], [7.913, 9.271, 5.837], [8.308, 4.665, 6.013], [7.144, 5.593, 5.209], [2.264, 9.379, 8.584], [2.893, 4.101, 12.15], [2.872, 6.86, 5.829], [5.365, 10.351, 8.086], [4.741, 6.338, 9.563], [7.734, 9.245, 7.486], [4.202, 8.956, 10.386], [6.051, 6.814, 5.623], [1.539, 2.333, 10.89], [7.751, 3.126, 5.987], [6.638, 0.438, 11.346], [9.901, 7.781, 14.692], [3.967, 3.386, 15.58], [10.436, 5.237, 13.463], [1.903, 3.441, 7.073], [8.449, 5.449, 11.602], [0.908, 4.65, 6.55], [0.5, 4.727, 10.987], [3.985, 1.86, 16.086], [0.64, 10.018, 6.567], [0.274, 8.526, 6.076], [4.538, 0.976, 7.236], [0.956, 1.078, 10.064], [1.712, 7.989, 5.438], [5.878, 9.67, 12.089], [3.057, 4.223, 18.431], [1.128, 5.761, 21.697], [9.046, 2.085, 19.458], [9.102, 2.266, 21.491], [4.654, 7.767, 15.007], [1.129, 9.262, 21.7], [3.91, 2.413, 19.338], [4.094, 5.718, 19.27], [1.672, 9.054, 16.704], [6.545, 0.542, 17.79], [1.846, 9.986, 14.035], [2.595, 9.26, 23.098], [5.259, 0.518, 21.996], [6.375, 2.269, 21.698], [3.847, 5.767, 21.513], [5.259, 7.515, 21.996], [7.842, 7.234, 19.145], [3.89, 0.514, 23.47], [-0.251, 2.147, 17.765], [6.705, 4.018, 23.514], [8.81, 9.171, 19.382], [5.285, 5.803, 17.688], [-0.363, 3.884, 19.839], [6.372, 9.267, 21.701], [0.942, 5.771, 18.696], [2.595, 2.26, 23.098], [7.852, 2.266, 23.078], [9.144, 7.516, 23.445], [6.704, 0.518, 23.513], [9.1, 5.765, 21.49], [2.594, 5.761, 23.095], [3.847, 9.266, 21.514], [-0.398, 9.605, 17.927], [8.742, 2.47, 16.333], [1.447, 7.51, 23.514], [5.035, 9.307, 17.62], [1.447, 4.011, 23.513], [3.89, 7.512, 23.471], [0.015, 0.511, 21.978], [2.102, 9.744, 19.122], [9.424, 5.844, 19.037], [0.015, 4.011, 21.976], [7.588, 2.415, 18.012], [1.446, 0.51, 23.518], [1.093, 7.866, 18.194], [7.852, 5.765, 23.078], [1.06, 3.894, 18.021], [5.078, 3.977, 19.927], [9.145, 4.012, 23.446], [1.706, 2.185, 14.077], [9.142, 0.515, 23.446], [3.89, 4.014, 23.472], [5.218, 7.538, 19.828], [3.848, 2.268, 21.515], [4.87, 0.551, 19.758], [1.989, 2.092, 18.939], [1.153, 0.498, 17.839], [2.998, 7.361, 18.707], [1.13, 2.259, 21.7], [6.428, 7.513, 17.713], [0.014, 7.512, 21.976], [7.851, 9.265, 23.078], [3.958, 9.152, 19.375], [6.374, 5.766, 21.699], [7.586, 9.22, 17.587], [0.904, 4.374, 16.105], [6.705, 7.515, 23.512], [5.259, 4.016, 21.996], [9.1, 9.265, 21.491], [9.168, 4.539, 17.565], [-0.244, 0.554, 19.877], [7.679, 0.402, 19.493], [-0.217, 0.682, 13.089], [5.473, 4.677, 11.155], [2.28, 4.33, 14.316], [4.896, 1.9, 17.511], [-0.614, 7.118, 17.312], [0.723, 7.754, 12.9], [9.206, 9.297, 15.933], [7.88, 3.885, 15.282], [7.28, 6.623, 16.175], [-0.052, 0.752, 15.642], [3.435, 9.44, 15.558], [-0.167, 7.747, 19.871], [2.598, 1.14, 16.557], [5.709, 1.713, 11.166], [9.436, 5.79, 15.568], [3.619, 1.158, 12.427], [2.539, 6.639, 13.891], [5.922, 4.826, 15.771], [7.684, 0.79, 16.104]]}, "notes_on_the_results": {"known_limit": "Where our DFT code holds a lanthanide's 4f shell in the core, it uses pslibrary's PAW files with an added f projector. That projector was set by agreement with VASP, so a repeat in VASP isn't wholly independent. "}, "run_times": ["melt and quench of 2 cells with the learned potential PET-MAD, 64 runs (163 atoms): 2,041 to 4,757 s each on 4 vCPUs (AMD EPYC, Intel Xeon).", "r²SCAN relaxation in our DFT code, 128 runs (163 atoms): 119 to 1,450 s each on 16 vCPUs (AMD EPYC, Intel Xeon).", "HSE06 single point in our DFT code, 4 runs (163 atoms): 458 to 1,595 s each on 16 vCPUs (AMD EPYC, Intel Xeon)."]}